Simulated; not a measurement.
{"formula": "Mg2GeBi", "space_group": "R3m", "property": "optical response and colour of a metal", "method": {"name": "r²SCAN+rVV10", "program": "dft", "known_error": "In our tests on 21 metals, its reflectance near 633 nm missed the measured one by 4 percentage points in the median, but by 19 to 28 in copper, TiN and AuAl₂, and in an earlier test by 38 in VN."}, "notes": ["The spectrum is that of independent particles, without local fields or spin–orbit coupling. The free electrons' damping isn't calculated, but taken as 0.1 eV. The transitions between bands are smeared by 0.1 eV, and their lifetimes, which would smooth peaks and dips, are left out.", "The lowest plasmon is taken as the first energy at which ε₁ rises through zero with an ε₂ under 2, or under 5 if that zero is sharp. The strongest peak of energy loss can lie far higher. Over 8 eV ε₁ often grazes zero, so the plasmon can be many eV wide, and another zero could have counted. Its energy hasn't been tested against measurement."], "structure": {"cell": {"a": 4.388, "c": 17.469}, "sites": [["Mg", "3a", 0, 0, 0], ["Mg", "3a", 0, 0, 0.2021], ["Ge", "3a", 0, 0, 0.5974], ["Bi", "3a", 0, 0, 0.4358]], "relaxed_in": "r²SCAN+rVV10", "starting_structure": "a calculated one from the Alexandria database"}, "values": {"unscreened_plasma_energy_of_free_electrons_eV": 4.44, "least_unscreened_plasma_energy_over_polarisations_eV": 4.05, "polarisation_of_plasmon_and_onset": "across c", "lowest_plasmon_eV": 14.0, "interband_onset_eV": null, "reflectance_percent": {"450 nm": 49, "550 nm": 39, "633 nm": 39, "650 nm": 38}, "permittivity_at_633_nm": {"ε1": 11, "ε2": 13}, "dip_in_reflectance": {"wavelength_nm": 710, "reflectance_percent": 33}, "interband_ε2": {"0.5 eV": 7.4, "0.75 eV": 11, "1 eV": 16, "1.25 eV": 15, "1.5 eV": 12, "2 eV": 13, "3 eV": 21, "5 eV": 6.5}, "colour_CIELAB": {"L*": 70, "a*": 4, "b*": -9, "C*": 10}, "sunlight_absorbed_by_an_opaque_piece_percent": 52, "daylight_through_a_10_nm_film_percent": 35, "width_of_hyperbolic_range_eV": 0.04, "absorption_of_a_small_sphere_in_water_um2_per_um3": {"400 to 700 nm": 8.0, "700 to 1350 nm": 9.8}, "mean_interband_ε2_from_800_to_2500_nm": 13}, "ground_state": {"method": "r²SCAN+rVV10", "program": "dft", "energy_above_hull_meV_per_atom": 95, "magnetic_order": "none"}, "notes_on_the_results": {"notes": ["A reflectance is a flat surface's at normal incidence, and the colour is that of its mirror reflection in daylight. They and ε are means over polarisations. The film is free-standing, and the sunlight is AM1.5G. The sphere is far smaller than the wavelength, and a value for a range is a mean over photon energy. The dip is the lowest clear local minimum from 390 to 750 nm, and its place is only rough.", "The crystal is so anisotropic that the film is calculated from the whole tensor of ε, and not from its mean. The film's value is the daylight that passes through flat grains which are much wider than the wavelength, averaged over all their orientations, for unpolarised light that falls face on. A single crystal 10 nm thick would pass 30 to 45%, depending on its orientation. A film whose grains are far smaller than its thickness would pass 31%, by Bruggeman's effective medium. We haven't tested either model of the grains against a measured film, and grains of a size between them can give a value outside both.", "The free electrons' plasma energy is 4.44 eV (4.6 across c and 4.1 along c). The plasmon is given for light polarised across c, where the crystal conducts best. That polarisation's ε₁ first rises through zero at 1.51 eV, but with an ε₂ of 7.6 that is too damped to count as a plasmon. The lowest zero that is sharp, or has little loss, is the plasmon at 14.00 eV.", "Up to 8 eV, the mean ε₂ of the transitions between bands has local peaks of 16 at 1.1 eV and 26 at 2.8 eV. For light polarised across c, the ε₂ of the transitions between bands is already over 1 at 0.3 eV, the lowest energy that is looked at, so no onset is given. A clear window, in which it stays under 1 just above the plasmon, is looked for only where the plasmon lies under 5 eV.", "At 633 nm, by axis, ε is 7.7 + 8.1i across c and 17 + 24i along c. Depending on the polarisation, it reflects 33% across c and 52% along c, a contrast of 19 points.", "Between 0.5 and 5 eV, a small sphere of it in water absorbs with its most prominent peak at 1.52 eV, where its cross-section for each volume is 13 μm² per μm³ and ε is 0.22 + 7.5i for the polarisation that absorbs most. By 5 eV that cross-section has risen further, to 68. The sphere's plasmon needs ε₁ near −3.5 and a small ε₂.", "From 0.65 eV to 1.50 eV, ε₁ is negative for one polarisation and positive for another, and that is the widest of several such stretches. But to count as hyperbolic it has to be larger in size than ε₂ in both, and no such range is 0.05 eV wide. Within that stretch it comes nearest at 0.77 eV, where ε is −18 + 17i across c and 15 + 14i along c."]}, "run_times": {"this_property": ["r²SCAN+rVV10 single point with independent-particle optics (4 atoms, 700 k-points, 175-point k-mesh for the optics, 53 bands, k·p interpolation between the k-points): 61 s on 4 vCPUs (Intel Xeon)."]}}